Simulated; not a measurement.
{"formula": "Ti2PdPt2", "space_group": "P4/mbm", "property": "optical response and colour of a metal", "method": {"name": "r²SCAN", "program": "dft", "known_error": "In our tests on 21 metals, its reflectance near 633 nm missed the measured one by 4 percentage points in the median, but by 19 to 28 in copper, TiN and AuAl₂, and in an earlier test by 38 in VN."}, "notes": ["The spectrum is that of independent particles, without local fields or spin–orbit coupling. The free electrons' damping isn't calculated, but taken as 0.1 eV. The transitions between bands are smeared by 0.1 eV, and their lifetimes, which would smooth peaks and dips, are left out.", "A reflectance is a flat surface's at normal incidence, and the colour is that of its mirror reflection in daylight. They and ε are means over polarisations. The film is free-standing and has that mean ε, and the sunlight is AM1.5G. The sphere is far smaller than the wavelength, and a value for a range is a mean over photon energy. The dip is the lowest clear local minimum from 390 to 750 nm, and its place is only rough.", "The lowest plasmon is taken as the first energy at which ε₁ rises through zero with an ε₂ under 2, or under 5 if that zero is sharp. The strongest peak of energy loss can lie far higher. Over 8 eV ε₁ often grazes zero, so the plasmon can be many eV wide, and another zero could have counted. Its energy hasn't been tested against measurement."], "structure": {"cell": {"a": 7.328, "c": 2.977}, "sites": [["Ti", "4g", 0.167, 0.667, 0], ["Pd", "2b", 0, 0, 0.5], ["Pt", "4h", 0.366, 0.866, 0.5]], "relaxed_in": "r²SCAN", "starting_structure": "a calculated one from the Alexandria database"}, "values": {"unscreened_plasma_energy_of_free_electrons_eV": 2.93, "least_unscreened_plasma_energy_over_polarisations_eV": 2.44, "polarisation_of_plasmon_and_onset": "along c", "lowest_plasmon_eV": 10.97, "interband_onset_eV": null, "reflectance_percent": {"450 nm": 48, "550 nm": 53, "633 nm": 52, "650 nm": 51}, "permittivity_at_633_nm": {"ε1": 6.0, "ε2": 22}, "dip_in_reflectance": {"wavelength_nm": 460, "reflectance_percent": 48}, "interband_ε2": {"0.5 eV": 101, "0.75 eV": 69, "1 eV": 46, "1.25 eV": 31, "1.5 eV": 22, "2 eV": 22, "3 eV": 18, "5 eV": 11}, "colour_CIELAB": {"L*": 77, "a*": 0, "b*": 3, "C*": 3}, "sunlight_absorbed_by_an_opaque_piece_percent": 43, "daylight_through_a_10_nm_film_percent": 21, "width_of_hyperbolic_range_eV": 0.0, "absorption_of_a_small_sphere_in_water_um2_per_um3": {"400 to 700 nm": 12, "700 to 1350 nm": 5.1}, "mean_interband_ε2_from_800_to_2500_nm": 52}, "ground_state": {"method": "r²SCAN", "program": "dft", "energy_above_hull_meV_per_atom": 67, "magnetic_order": "none"}, "notes_on_the_results": {"notes": ["The free electrons' plasma energy is 2.93 eV (2.4 across c and 3.7 along c). The plasmon is given for light polarised along c, where the crystal conducts best. That polarisation's ε₁ first rises through zero at 0.30 eV, but with an ε₂ of 122 that is too damped to count as a plasmon. The lowest zero that is sharp, or has little loss, is the plasmon at 10.97 eV.", "Up to 8 eV, the mean ε₂ of the transitions between bands has a local peak of 105 at 0.6 eV. For light polarised along c, the ε₂ of the transitions between bands is already over 1 at 0.3 eV, the lowest energy that is looked at, so no onset is given. A clear window, in which it stays under 1 just above the plasmon, is looked for only where the plasmon lies under 5 eV.", "At 633 nm, depending on the polarisation, it reflects 53% across c and 49% along c, a contrast of 3 points by the unrounded values.", "The absorption of a small sphere of it in water has no strong, clear peak between 0.5 and 5 eV, but rises to 49 μm² per μm³ by 5 eV. The sphere's plasmon needs ε₁ near −3.5 and a small ε₂.", "From 3.46 eV to 3.96 eV, ε₁ is negative for one polarisation and positive for another, and that is the widest of several such stretches. But to count as hyperbolic it has to be larger in size than ε₂ in both, and no such range is 0.05 eV wide. Within that stretch it comes nearest at 3.56 eV, where ε is 1.6 + 19i across c and −1.7 + 19i along c."]}, "run_times": {"this_property": ["r²SCAN single point with independent-particle optics (10 atoms, 400 k-points, 200-point k-mesh for the optics, 179 bands, k·p interpolation between the k-points): 2.6 min on 4 vCPUs (AMD EPYC)."]}}